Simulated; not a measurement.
{"formula": "BiMnO3", "space_group": "C2/c", "property": "Bader charges", "method": {"name": "r²SCAN+U (U = 1.7 eV on Mn), with Bader's analysis of the density", "program": "our DFT code", "known_error": "In our tests on over 100 crystals, our DFT code's and VASP's mean charges of an element differed by 0.01 e in the median, and by about 0.3 e at most, in perchlorates, where our DFT code's match a calculation with all the electrons."}, "notes": ["A Bader charge is not an oxidation state: in a salt it's usually smaller, and in an alloy it also counts how the atoms share the space.", "Our own script averages the atoms' charges, and gives any maximum of the density on a bond between two like atoms of a non-metal or metalloid to those atoms.", "The values leave out spin–orbit coupling.", "The remaining notes are on the crystal's structure and ground state.", "In our tests on oxides, the gap in r²SCAN with a U missed measured ones by 0.5 eV on average, and was about as often too wide as too narrow.", "r²SCAN+U can choose the wrong magnetic order, or give one to a crystal that really has none."], "values": {"mean_charges_e": {"Bi": 1.93, "Mn": 1.82, "O": -1.25}, "mean_basin_volumes_Å3": {"Bi": 18.0, "Mn": 7.9, "O": 12.2}}, "structure": {"cell": {"a": 9.583, "b": 5.634, "c": 9.891, "beta": 110.74}, "sites": [["Bi", "8f", 0.1366, 0.2161, 0.6261], ["Mn", "4c", 0.25, 0.25, 0], ["Mn", "4e", 0, 0.2133, 0.25], ["O", "8f", 0.0981, 0.1732, 0.0812], ["O", "8f", 0.147, 0.0453, 0.8358], ["O", "8f", 0.1465, 0.4325, 0.3684]], "relaxed_in": "r²SCAN+U (U = 1.7 eV on Mn)", "starting_structure": "a calculated one from the Materials Project"}, "ground_state": {"method": "r²SCAN+U", "program": "our DFT code", "energy_above_hull_meV_per_atom": 23, "magnetic_order": "ferromagnetic"}, "notes_on_the_results": {"notes": ["The remaining notes are on the crystal's structure and ground state.", "The crystal's relaxation began in space group Cc with 20 atoms in the primitive cell, and ended within 0.03 Å of the higher symmetry of space group C2/c."]}, "run_times": {"this_property": ["Our DFT code, r²SCAN+U single point with Bader charges (20 atoms, 192 k-points, spin-polarised): 72 s on 16 vCPUs (AMD EPYC)."]}}